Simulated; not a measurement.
{"formula": "MgCo2S4", "space_group": "Fd-3m", "property": "phonon spectrum", "method": {"name": "harmonic phonons by finite displacements in r²SCAN", "program": "The DFT code for the forces and phonopy 4.13 for the interpolation, with our own scripts for the force constants and sums", "known_error": "In our tests of r²SCAN on insulators without moments, the highest optical frequency at Γ, without any longitudinal shift, was typically 1.3% from the measured one (91 crystals) and the entropy at 298 K 1.2% (62), with nine in ten within about 6 and 4%, but one soft polar mode was 30% too low."}, "notes": ["The force constants are from frozen waves at 3 distinct wavevectors, on a superlattice that is at least 13 Å across.", "The LO–TO splitting is from Born charges and ε∞ found by perturbation theory with r²SCAN.", "The sums over the modes are given whether or not the crystal survives to each temperature, and leave out anharmonicity and thermal expansion.", "An instability between the calculated wavevectors could be missed, as could a weak one to a uniform strain.", "The Debye temperature is that of a Debye spectrum with the same mean frequency, and can lie far from the usual one, which rests on the sound waves.", "The dispersion's lines are in the reciprocal axes of the conventional cell, and run from Γ up to the wave that doubles the primitive cell. A point with * is interpolated, which is least sure for the lowest branches, and can make a real mode imaginary. At ζ = 0 the longitudinal modes have their shift for that direction.", "The remaining notes are on the crystal's structure and ground state.", "The gap in r²SCAN is typically 20 to 30% too narrow, by our tests."], "values": {"has_imaginary_modes": false, "highest_frequency_cm-1": 440, "optical_frequencies_at_gamma_cm-1": [150, 150, 150, 189, 189, 189, 190, 190, 190, 242, 242, 242, 258, 258, 272, 272, 300, 300, 300, 304, 321, 321, 321, 322, 322, 335, 335, 335, 345, 345, 345, 386, 409, 409, 409, 414, 414, 414, 418], "frequencies_at_zone_boundary_cm-1": {"L": [75, 75, 126, 126, 133, 159, 195, 195, 195, 207, 207, 225, 226, 226, 238, 265, 273, 273, 279, 279, 284, 292, 292, 299, 299, 316, 323, 323, 335, 336, 336, 342, 342, 346, 366, 394, 407, 407, 410, 410, 421, 440], "X": [103, 103, 121, 121, 178, 178, 193, 193, 195, 195, 197, 197, 238, 238, 254, 254, 265, 265, 277, 277, 295, 295, 298, 298, 304, 304, 320, 320, 334, 334, 335, 335, 339, 339, 369, 369, 402, 402, 413, 413, 433, 433]}, "dispersion_cm-1": {"(ζ, 0, 0)": {"ζ = 0": [0, 0, 0, 150, 150, 150, 189, 189, 190, 190, 190, 192, 242, 242, 242, 258, 258, 272, 272, 300, 300, 304, 304, 321, 321, 321, 322, 322, 335, 335, 335, 345, 345, 350, 386, 409, 409, 414, 414, 414, 415, 418], "ζ = 1/2*": [66, 66, 100, 137, 137, 164, 185, 185, 189, 200, 200, 210, 225, 251, 251, 259, 269, 275, 275, 284, 285, 285, 292, 313, 319, 326, 326, 329, 330, 331, 331, 343, 343, 346, 370, 394, 408, 408, 412, 412, 424, 431], "ζ = 1": [103, 103, 121, 121, 178, 178, 193, 193, 195, 195, 197, 197, 238, 238, 254, 254, 265, 265, 277, 277, 295, 295, 298, 298, 304, 304, 320, 320, 334, 334, 335, 335, 339, 339, 369, 369, 402, 402, 413, 413, 433, 433]}, "(ζ, ζ, 0)": {"ζ = 0": [0, 0, 0, 150, 150, 150, 189, 189, 190, 190, 190, 192, 242, 242, 242, 258, 258, 272, 272, 300, 300, 304, 304, 321, 321, 321, 322, 322, 335, 335, 335, 345, 345, 350, 386, 409, 409, 414, 414, 414, 415, 418], "ζ = 1/2*": [69, 95, 122, 126, 147, 166, 167, 189, 193, 207, 209, 224, 225, 248, 253, 259, 260, 270, 274, 277, 280, 292, 298, 298, 313, 319, 324, 329, 330, 331, 332, 341, 344, 345, 365, 390, 404, 406, 410, 412, 425, 437], "ζ = 1": [103, 103, 121, 121, 178, 178, 193, 193, 195, 195, 197, 197, 238, 238, 254, 254, 265, 265, 277, 277, 295, 295, 298, 298, 304, 304, 320, 320, 334, 334, 335, 335, 339, 339, 369, 369, 402, 402, 413, 413, 433, 433]}, "(ζ, ζ, ζ)": {"ζ = 0": [0, 0, 0, 150, 150, 150, 189, 189, 190, 190, 190, 192, 242, 242, 242, 258, 258, 272, 272, 300, 300, 304, 304, 321, 321, 321, 322, 322, 335, 335, 335, 345, 345, 350, 386, 409, 409, 414, 414, 414, 415, 418], "ζ = 1/4*": [46, 46, 100, 141, 144, 144, 189, 189, 189, 195, 195, 209, 237, 237, 253, 267, 267, 274, 275, 275, 293, 293, 295, 313, 313, 325, 325, 327, 334, 334, 334, 343, 343, 350, 372, 401, 408, 408, 412, 412, 419, 433], "ζ = 1/2": [75, 75, 126, 126, 133, 159, 195, 195, 195, 207, 207, 225, 226, 226, 238, 265, 273, 273, 279, 279, 284, 292, 292, 299, 299, 316, 323, 323, 335, 336, 336, 342, 342, 346, 366, 394, 407, 407, 410, 410, 421, 440]}}, "density_of_states": {"bin_width_cm-1": 25, "percent_of_modes": [0, 0, 1, 2, 4, 3, 4, 7, 7, 6, 9, 11, 9, 17, 2, 2, 11, 4]}, "mean_frequency_cm-1": 279, "mean_frequency_by_element_cm-1": {"Mg": 278, "Co": 255, "S": 290}, "debye_temperature_of_the_mean_frequency_K": 535, "widest_gap_cm-1": 15, "branch_groups": [{"branches": 34, "range_cm-1": [0, 350], "kinetic_energy_percent": {"S": 54, "Co": 34, "Mg": 12}}, {"branches": 8, "range_cm-1": [365, 440], "kinetic_energy_percent": {"S": 71, "Mg": 23}}], "zero_point_energy_meV_per_atom": 51.8, "vibrational_free_energy_meV_per_atom": {"50 K": 52, "100 K": 50, "200 K": 41, "298 K": 23, "600 K": -71, "1000 K": -254}, "vibrational_entropy_J_per_K_mol_atoms": {"50 K": 0.8, "100 K": 4.2, "200 K": 13.5, "298 K": 21.4, "600 K": 37.4, "1000 K": 49.8}, "isochoric_heat_capacity_J_per_K_mol_atoms": {"50 K": 2.2, "100 K": 8.6, "200 K": 17.8, "298 K": 21.3, "600 K": 23.9, "1000 K": 24.6}, "isochoric_specific_heat_at_298_K_J_per_g_K": 0.55, "mean_on_site_force_constant_N_per_m": {"Mg": 125, "Co": 253, "S": 175}, "rms_displacement_along_one_axis_at_298_K_Å": {"Mg": 0.086, "Co": 0.067, "S": 0.076}, "rms_displacement_along_one_axis_at_0_K_Å": {"Mg": 0.054, "Co": 0.037, "S": 0.046}}, "structure": {"origin_choice": 2, "cell": {"a": 9.758}, "sites": [["Mg", "8a", 0.125, 0.125, 0.125], ["Co", "16d", 0.5, 0.5, 0.5], ["S", "32e", 0.2674, 0.2674, 0.2674]], "relaxed_in": "r²SCAN", "starting_structure": "a calculated one from the Materials Project"}, "ground_state": {"method": "r²SCAN", "program": "dft", "energy_above_hull_meV_per_atom": 71, "magnetic_order": "none"}, "notes_on_the_results": {"notes": ["The optical frequencies at Γ are without the shift of the longitudinal modes, which takes none above the highest.", "The zone's boundary is listed only where a wave doubles the cell. The softest mode there has 50% of its kinetic energy on S and 43% on Co, and moves the atoms mostly across the wavevector."]}, "run_times": {"this_property": ["r²SCAN single point (14 atoms, 128 k-points): 10 s on 4 vCPUs (Intel Xeon).", "r²SCAN single point, 14 runs: from 14 s (14 atoms, 128 k-points) to 46 s (28 atoms, 64 k-points) on 16 vCPUs (Intel Xeon), summing to 6.8 min.", "r²SCAN DFPT permittivity and Born charges with their ground state (14 atoms, 5×5×5 k-mesh, further k-points of its own for the field's response): 13 s on 16 vCPUs (Intel Xeon).", "phonopy, phonon spectrum and thermal properties from given force constants (14 atoms): 3 s on 4 vCPUs (Intel Xeon).", "phonopy, phonon density of states from given force constants (14 atoms): 2 s on 4 vCPUs (Intel Xeon).", "phonopy, phonon dispersion from given force constants (14 atoms): 1 s on 4 vCPUs (Intel Xeon).", "Together these used 1.9 vCPU-hours."]}}